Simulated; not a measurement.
{"formula": "TaPd4Pt", "space_group": "C2/m", "property": "plasma frequency and Fermi velocity", "method": {"name": "r²SCAN", "program": "The DFT code and BoltzTraP2 26.3.1", "known_error": "In our tests on 28 metals, its plasma frequencies missed the measured ones by 13% in the median and were mostly too high, most of all in the magnets Fe and FeSn, at 1.7 and 2.6 times the measured."}, "notes": ["BoltzTraP2 interpolated the bands from 4906 irreducible k-points. The sums over the Fermi surface are at 300 K, without spin–orbit coupling. The plasma frequency is Drude's, unscreened. All electrons are taken to have one mean free path λ, which isn't calculated. Correlations that make electrons heavier are left out."], "structure": {"cell": {"a": 4.848, "b": 8.34, "c": 4.794, "beta": 109.96}, "sites": [["Ta", "2a", 0, 0, 0], ["Pd", "4g", 0, 0.3342, 0], ["Pd", "4h", 0, 0.1643, 0.5], ["Pt", "2d", 0, 0.5, 0.5]], "relaxed_in": "r²SCAN", "starting_structure": "a calculated one from the Alexandria database"}, "values": {"plasma_frequency_eV": 4.46, "rms_fermi_velocity_1e5_m_per_s": 4.02, "resistivity_times_mean_free_path_1e-16_ohm_m2": 11.0, "lowest_plasma_frequency_eV": 4.14, "highest_plasma_frequency_eV": 4.87, "resistivity_times_mean_free_path_along_best_axis_1e-16_ohm_m2": 9.43, "resistivity_times_mean_free_path_along_worst_axis_1e-16_ohm_m2": 12.7}, "ground_state": {"method": "r²SCAN", "program": "dft", "energy_above_hull_meV_per_atom": 101, "magnetic_order": "none"}, "notes_on_the_results": {"notes": ["The plasma frequency is 4.87 eV at 5° from a, 4.35 at 5° from the normal to the ab plane and 4.14 along b, with a root mean square of 4.46. On their own k-mesh, these sums have 0.72 states per eV and atom at the Fermi level.", "The resistivity times λ is 9.43 × 10⁻¹⁶ Ω m² at 4° from a, 11.3 at 4° from the normal to the ab plane and 12.7 along b, with a harmonic mean of 11.0."]}, "run_times": {"this_property": ["r²SCAN single point with band energies, 11 runs (6 atoms, 8×8×8 k-mesh): from 8 s (bands at 320 k-points) to 28 s (bands at 1,226 k-points) on 16 vCPUs, summing to 3.1 min.", "BoltzTraP2, band interpolation and Boltzmann transport, 3 runs (6 atoms, 4 bands): from 5 s (251 irreducible k-points) to 16 s (1,810 irreducible k-points) on 4 vCPUs (AMD EPYC), summing to 27 s.", "BoltzTraP2, band interpolation and Boltzmann transport (6 atoms, 4 bands, 4,906 irreducible k-points): 56 s on 32 vCPUs (AMD EPYC).", "Together these used 82 vCPU-minutes."]}}